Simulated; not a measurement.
{"formula": "La2B8O15", "space_group": "P2/c", "property": "electric field gradients and quadrupole couplings", "method": {"name": "r²SCAN", "program": "dft", "known_error": "In our tests on 74 crystals, 83 quadrupole couplings of various elements lay typically 10% from the measured ones, and within 25% four times in five, though small ones can be far off."}, "notes": ["The gradients are for atoms at rest. Vzz is the tensor's principal value of largest size. A coupling is the size of eQVzz/h, for the isotope's tabulated quadrupole moment Q (Stone, IAEA, INDC(NDS)-0833, 2021). A site's number counts its element's sites in the structure's order.", "The remaining notes are on the crystal's structure and ground state.", "The gap in r²SCAN is typically 20 to 30% too narrow, by our tests."], "caution": "Some of these results are doubtful; see the notes after them.", "structure": {"cell": {"a": 9.203, "b": 4.221, "c": 12.517, "beta": 116.62}, "sites": [["La", "4g", 0.1444, 0.2339, 0.4475], ["B", "4g", 0.1072, 0.2862, 0.7043], ["B", "4g", 0.2838, 0.2305, 0.2345], ["B", "4g", 0.4048, 0.2823, 0.8733], ["B", "4g", 0.4157, 0.2081, 0.087], ["O", "2e", 0, 0.8467, 0.25], ["O", "4g", 0.0295, 0.2412, 0.5792], ["O", "4g", 0.1418, 0.3788, 0.2355], ["O", "4g", 0.2755, 0.1185, 0.7644], ["O", "4g", 0.2889, 0.2734, 0.123], ["O", "4g", 0.3407, 0.3085, 0.9607], ["O", "4g", 0.4266, 0.3777, 0.3388], ["O", "4g", 0.4454, 0.1277, 0.5916]], "relaxed_in": "r²SCAN", "starting_structure": "a calculated one from the Materials Project"}, "values": {"sites": {"La": {"Vzz_1e21_V_per_m2": -11.3, "asymmetry": 0.73, "isotope": "139La", "quadrupole_coupling_size_MHz": 56.4, "highest_NQR_line_MHz": 11.4}, "B1": {"Vzz_1e21_V_per_m2": 0.88, "asymmetry": 0.85, "Vzz_axis": "at 79° to its shortest bond (to O)", "isotope": "11B", "quadrupole_coupling_size_MHz": 0.868, "highest_NQR_line_MHz": 0.483}, "B2": {"Vzz_1e21_V_per_m2": -0.81, "asymmetry": 0.64, "Vzz_axis": "at 26° to its shortest bond (to O)", "isotope": "11B", "quadrupole_coupling_size_MHz": 0.8, "highest_NQR_line_MHz": 0.426}, "B3": {"Vzz_1e21_V_per_m2": -0.77, "asymmetry": 0.75, "Vzz_axis": "at 26° to its shortest bond (to O)", "isotope": "11B", "quadrupole_coupling_size_MHz": 0.757, "highest_NQR_line_MHz": 0.412}, "B4": {"Vzz_1e21_V_per_m2": 0.54, "asymmetry": 0.59, "Vzz_axis": "towards a neighbouring O", "isotope": "11B", "quadrupole_coupling_size_MHz": 0.531, "highest_NQR_line_MHz": 0.281}, "O1": {"Vzz_1e21_V_per_m2": 9.92, "asymmetry": 0.32, "isotope": "17O", "quadrupole_coupling_size_MHz": 6.14, "highest_NQR_line_MHz": 1.81}, "O2": {"Vzz_1e21_V_per_m2": 5.05, "asymmetry": 0.44, "isotope": "17O", "quadrupole_coupling_size_MHz": 3.13, "highest_NQR_line_MHz": 0.906}, "O3": {"Vzz_1e21_V_per_m2": 8.69, "asymmetry": 0.46, "isotope": "17O", "quadrupole_coupling_size_MHz": 5.38, "highest_NQR_line_MHz": 1.55}, "O4": {"Vzz_1e21_V_per_m2": -12.6, "asymmetry": 0.16, "isotope": "17O", "quadrupole_coupling_size_MHz": 7.78, "highest_NQR_line_MHz": 2.32}, "O5": {"Vzz_1e21_V_per_m2": 9.92, "asymmetry": 0.4, "isotope": "17O", "quadrupole_coupling_size_MHz": 6.14, "highest_NQR_line_MHz": 1.79}, "O6": {"Vzz_1e21_V_per_m2": 9.2, "asymmetry": 0.52, "isotope": "17O", "quadrupole_coupling_size_MHz": 5.69, "highest_NQR_line_MHz": 1.63}, "O7": {"Vzz_1e21_V_per_m2": -13.2, "asymmetry": 0.02, "isotope": "17O", "quadrupole_coupling_size_MHz": 8.16, "highest_NQR_line_MHz": 2.45}, "O8": {"Vzz_1e21_V_per_m2": 9.79, "asymmetry": 0.77, "isotope": "17O", "quadrupole_coupling_size_MHz": 6.06, "highest_NQR_line_MHz": 1.67}}}, "ground_state": {"method": "r²SCAN", "program": "dft", "energy_above_hull_meV_per_atom": 10, "magnetic_order": "none"}, "notes_on_the_results": {"notes": ["By Löwdin's projections, B1's p orbital along the axis of Vzz holds 0.58 electrons, and the two across it 0.61 each on average; B2's p orbital along the axis of Vzz holds 0.62 electrons, and the two across it 0.57 each on average; B3's p orbital along the axis of Vzz holds 0.61 electrons, and the two across it 0.57 each on average. These counts move charge from anions to cations, so they compare only between sites with like neighbours, and to about 0.03 electron. In our tests an imbalance of under 0.2 electron followed the gradient poorly.", "Where the asymmetry is near 1, Vzz's sign and axis say little."]}, "run_times": {"this_property": ["r²SCAN single point with electric field gradients (50 atoms, 96 k-points): 20 s on 16 vCPUs (AMD EPYC).", "r²SCAN single point (50 atoms, 96 k-points): 20 s on 16 vCPUs (AMD EPYC).", "Together these used 11 vCPU-minutes."]}}